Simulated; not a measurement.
{"material": "amorphous SiO₂/largely crystalline HfO₂ with an oxide layer of 50% Ge and 50% In", "family": "dipole layers between amorphous silica and largely crystalline hafnia", "design": {"dopant": "In", "codopant": "Ge", "share": 50}, "added_cations_1e14_per_cm2": {"Ge": 3.63, "In": 3.63}, "method": "Learned potentials made this structure. NEP89 quenched the two films, and PET-MAD relaxed them, and then, with every mass set to 25 u, melted the middle of the stack at 5000 K, held it at 3200 K for 4.5 ps, cooled it to 1400 K in 9 ps and then to 100 K, and relaxed it. r²SCAN at 500 eV (PAW, Γ point, dipole correction) then relaxed it for up to 12 steps, towards 0.12 eV/Å. Atoms tagged 0 stayed where the potentials put them, and those tagged 2 moved as one body. The undoped stacks' and crystalline oxides' values were calculated beforehand in the DFT code, with the same PAW files. A threshold shift is the vacuum step of a blank, which is the same stack with a layer of HfO₂, less this stack's.", "check_against_measurements": "This method missed its check: for six elements, differences between mean shifts were 0.32 V off, where 0.25 was allowed and predicting no change gives 0.44. That supports a large change's direction, and not its size. The other quantities are unchecked. No measured shift was compared for Ge. No measured shift was compared for In.", "limits": "There is no silicon channel, gate metal or fixed charge, and the layer was put at the interface by hand. The potentials have no explicit long-range electrostatics. PET-MAD's energies favour large dipoles more than r²SCAN's do, so it probably exaggerates differences between layers. The slab's free faces can set its gap. The melt's height is fixed by an assumed volume for each oxide, which the added thickness mostly repeats.", "note": "This is one small glass. Its step scatters from glass to glass by 0.6 to 1.2 V, depending on the layer, so only the mean of many is a prediction. A state's shares are as the DFT code divides it among the atoms, and another division would give other shares.", "zero_of_the_shifts": "The blank only adds HfO₂ to HfO₂, which should shift nothing, yet its vacuum step lies 0.26 ± 0.05 V from that of the stack with no layer, for an unknown cause. So the zero of these shifts is unsure by about that much, and those from the blank were mostly more negative than the measured ones. This layer's mean shift is negative from the blank and positive from the stack with no layer, so the calculation doesn't show which way it moves a threshold.", "threshold_shift_of_all_cells_V": {"mean": -0.031, "standard_error": 0.067, "cells": 126, "mean_from_the_stack_with_no_layer": 0.234}, "r2SCAN": {"vacuum_step_hafnia_less_silica_eV": -1.894, "slab_gap_eV": 3.405, "highest_filled_state_shares": {"Si": 0.0, "O": 0.94, "Hf": 0.04, "In": 0.02, "Ge": 0.0}, "lowest_empty_state_shares": {"Si": 0.04, "O": 0.55, "Hf": 0.04, "In": 0.33, "Ge": 0.03}, "threshold_shift_V": 1.042, "largest_force_left_eV_per_angstrom": 0.063, "dopants": {"Ge": {"effective_coordination_number": 4.42, "oxygen_bond_angstrom": 1.772, "share_of_its_oxygens_on_Si": 0.24, "share_of_its_oxygens_on_Hf": 0.65}, "In": {"effective_coordination_number": 4.34, "oxygen_bond_angstrom": 2.108, "share_of_its_oxygens_on_Si": 0.47, "share_of_its_oxygens_on_Hf": 0.47}}, "Si_O_Si_bridges": 42, "oxygens_on_one_Si": 12, "O_O_bonds": 0}, "structure_from_the_learned_potentials": {"cell_angstrom": [10.5, 10.5, 29.0], "elements": "Si O Si O O O O O O Si O O O O Si Si O Si O Si O O O O Si O Si Si O O Si O O Si Si Si O O O Si O Si O O O Si Si Si Si O O O O O O O O O O O Si Si O O Si O O Si O O O O O O O Hf Hf O O Hf O O O Hf O O Hf O Hf O O Hf O Hf O O Hf Hf O O Hf O O Hf O O O O Hf Hf Hf O O O O O Hf O Hf O O O O O O O O Hf Hf O O O Hf Hf Hf O O O O O O Hf Hf O In Ge O Ge O In O O O O O Ge In O O O In O O Ge O O", "tags": "0001010000110101000111100111100111110110010100100001100100011101111000111121211111212121212121111122121121212222111221222221121112212212122212221111111111111111111111", "positions_angstrom": [[9.522, 5.212, 6.443], [1.116, 10.161, 7.654], [8.882, 2.516, 6.437], [3.008, 10.006, 11.542], [2.77, 6.05, 5.611], [1.354, 3.929, 14.093], [8.828, 3.955, 5.66], [6.67, 3.954, 9.009], [2.35, 8.626, 5.729], [1.227, 9.735, 6.064], [0.227, 5.101, 12.075], [6.902, 5.409, 13.452], [7.623, 1.512, 6.17], [4.272, 8.435, 9.944], [9.323, 7.994, 6.383], [3.21, 4.535, 9.214], [2.025, 3.406, 5.348], [4.542, 7.228, 8.894], [2.175, 1.933, 7.399], [2.967, 9.41, 10.056], [8.867, 0.981, 10.621], [0.777, 1.387, 9.814], [0.329, 0.035, 12.205], [5.944, 7.46, 8.075], [6.15, 8.318, 6.695], [5.576, 10.079, 12.876], [7.632, 4.311, 14.399], [0.087, 8.072, 9.358], [3.046, 0.233, 9.124], [8.635, 5.38, 7.811], [1.447, 2.0, 5.942], [7.049, 9.512, 10.657], [6.043, 2.3, 10.983], [6.628, 9.044, 12.172], [0.075, 3.866, 13.11], [10.38, 1.223, 11.216], [1.71, 0.561, 5.221], [4.13, 3.226, 9.548], [6.007, 7.527, 12.28], [3.375, 7.465, 6.179], [9.518, 6.581, 5.601], [8.333, 9.15, 14.685], [7.717, 8.217, 6.275], [4.201, 5.801, 9.583], [3.365, 7.484, 7.805], [2.111, 4.739, 6.325], [0.225, 5.104, 10.459], [8.258, 4.146, 8.786], [6.875, 0.624, 7.336], [3.033, 4.495, 7.62], [9.944, 7.774, 7.889], [7.946, 9.27, 13.119], [10.484, 2.55, 12.153], [5.924, 9.937, 6.788], [8.842, 2.826, 8.034], [9.522, 9.092, 9.992], [4.935, 7.755, 5.724], [0.576, 4.932, 6.823], [10.242, 9.147, 5.695], [1.584, 8.609, 9.73], [8.328, 10.155, 9.831], [5.692, 2.696, 9.461], [5.98, 1.523, 8.328], [0.054, 6.628, 10.039], [5.505, 6.336, 13.329], [9.339, 4.316, 10.023], [9.144, 3.989, 13.934], [1.67, 0.915, 8.552], [10.326, 1.927, 6.065], [8.086, 10.448, 8.181], [4.47, 5.122, 12.882], [4.812, 7.017, 14.627], [6.736, 1.33, 17.854], [7.575, 4.978, 15.878], [1.48, 4.597, 23.774], [0.453, 7.756, 16.283], [8.485, 6.042, 22.244], [9.177, 6.907, 16.988], [4.993, 8.886, 19.934], [0.062, 7.931, 19.639], [8.106, 10.471, 15.621], [1.407, 1.193, 20.122], [6.728, 2.206, 21.768], [10.403, 2.593, 19.703], [1.473, 2.153, 23.712], [1.549, 4.503, 16.908], [3.228, 3.449, 23.351], [1.742, 8.885, 19.777], [6.73, 3.456, 23.355], [1.754, 3.604, 19.422], [4.983, 9.847, 23.771], [3.214, 2.17, 19.674], [10.227, 7.449, 21.753], [3.353, 7.651, 19.581], [8.245, 0.952, 20.061], [6.807, 9.265, 18.154], [8.507, 10.349, 18.401], [4.979, 10.199, 18.236], [6.733, 10.176, 21.958], [8.486, 9.854, 23.769], [6.681, 2.408, 19.607], [3.233, 4.92, 21.959], [5.014, 10.37, 16.16], [6.722, 7.794, 19.625], [10.229, 10.175, 21.947], [3.15, 0.893, 18.106], [3.228, 2.199, 21.763], [10.032, 1.408, 18.157], [4.983, 0.79, 22.249], [10.233, 8.702, 23.337], [1.48, 0.787, 22.236], [10.222, 2.203, 21.757], [10.254, 9.33, 17.855], [10.124, 4.476, 18.634], [8.369, 6.293, 20.012], [8.481, 2.161, 23.72], [4.983, 6.038, 22.247], [0.877, 6.905, 18.042], [3.234, 8.701, 23.341], [6.743, 7.454, 21.762], [3.236, 7.447, 21.758], [3.235, 10.172, 21.95], [4.977, 4.599, 23.779], [2.95, 9.78, 14.095], [5.038, 1.049, 20.035], [1.482, 7.406, 23.706], [3.208, 5.874, 18.502], [2.567, 4.923, 15.35], [5.041, 5.1, 18.085], [8.492, 7.41, 23.719], [6.732, 4.926, 21.965], [1.948, 6.805, 15.324], [8.481, 0.794, 22.242], [1.482, 6.033, 22.24], [1.233, 0.332, 17.448], [4.976, 2.156, 23.724], [4.773, 3.437, 19.228], [4.988, 7.406, 23.717], [8.482, 4.604, 23.776], [10.232, 4.92, 21.955], [4.336, 4.585, 16.324], [6.738, 8.704, 23.347], [10.228, 3.45, 23.347], [1.484, 9.847, 23.762], [0.924, 10.444, 14.116], [7.601, 6.663, 16.388], [7.386, 7.913, 15.198], [1.465, 5.223, 18.542], [7.0, 4.175, 18.401], [3.772, 8.546, 15.602], [9.952, 8.841, 14.782], [0.919, 1.127, 15.742], [6.465, 6.667, 17.753], [1.817, 9.217, 16.386], [6.682, 2.924, 14.378], [8.477, 4.815, 19.112], [5.202, 3.216, 12.588], [3.961, 8.48, 17.738], [8.645, 8.802, 19.77], [8.489, 3.417, 20.197], [6.461, 1.233, 15.658], [3.905, 1.793, 13.267], [1.353, 6.214, 20.185], [3.914, 0.111, 12.875], [1.72, 4.566, 9.917], [5.183, 6.32, 20.011]]}, "structure_after_r2SCAN": {"cell_angstrom": [10.5, 10.5, 29.0], "elements": "Si O Si O O O O O O Si O O O O Si Si O Si O Si O O O O Si O Si Si O O Si O O Si Si Si O O O Si O Si O O O Si Si Si Si O O O O O O O O O O O Si Si O O Si O O Si O O O O O O O Hf Hf O O Hf O O O Hf O O Hf O Hf O O Hf O Hf O O Hf Hf O O Hf O O Hf O O O O Hf Hf Hf O O O O O Hf O Hf O O O O O O O O Hf Hf O O O Hf Hf Hf O O O O O O Hf Hf O In Ge O Ge O In O O O O O Ge In O O O In O O Ge O O", "tags": "0001010000110101000111100111100111110110010100100001100100011101111000111121211111212121212121111122121121212222111221222221121112212212122212221111111111111111111111", "positions_angstrom": [[9.522, 5.212, 6.443], [1.116, 10.161, 7.654], [8.882, 2.516, 6.437], [3.229, 10.301, 11.439], [2.77, 6.05, 5.611], [1.652, 3.527, 13.701], [8.828, 3.955, 5.66], [6.67, 3.954, 9.009], [2.35, 8.626, 5.729], [1.227, 9.735, 6.064], [0.32, 5.019, 12.029], [7.027, 4.881, 13.035], [7.623, 1.512, 6.17], [4.278, 8.431, 9.965], [9.323, 7.994, 6.383], [3.231, 4.517, 9.207], [2.025, 3.406, 5.348], [4.542, 7.228, 8.894], [2.175, 1.933, 7.399], [3.025, 9.476, 10.048], [8.798, 0.84, 10.639], [0.718, 1.332, 9.761], [0.396, -0.078, 12.089], [5.944, 7.46, 8.075], [6.15, 8.318, 6.695], [5.78, 9.524, 12.77], [7.843, 3.955, 14.13], [0.156, 8.066, 9.34], [3.073, 0.248, 9.057], [8.635, 5.38, 7.811], [1.447, 2.0, 5.942], [7.043, 9.242, 10.429], [6.082, 2.129, 10.892], [6.77, 8.575, 11.895], [0.245, 3.686, 12.948], [10.34, 1.088, 11.143], [1.71, 0.561, 5.221], [4.156, 3.221, 9.548], [6.135, 7.052, 11.948], [3.375, 7.465, 6.179], [9.518, 6.581, 5.601], [8.589, 8.742, 14.245], [7.717, 8.217, 6.275], [4.195, 5.803, 9.584], [3.365, 7.484, 7.805], [2.111, 4.739, 6.325], [0.269, 5.076, 10.414], [8.258, 4.146, 8.786], [6.875, 0.624, 7.336], [3.033, 4.495, 7.62], [9.944, 7.774, 7.889], [8.19, 8.718, 12.677], [10.399, 2.455, 11.983], [5.924, 9.937, 6.788], [8.842, 2.826, 8.034], [9.579, 9.062, 9.97], [4.935, 7.755, 5.724], [0.576, 4.932, 6.823], [10.242, 9.147, 5.695], [1.63, 8.665, 9.786], [8.325, 10.042, 9.774], [5.701, 2.68, 9.437], [5.98, 1.523, 8.328], [0.183, 6.612, 10.006], [5.682, 5.908, 13.068], [9.347, 4.342, 10.01], [9.432, 3.872, 13.921], [1.67, 0.915, 8.552], [10.326, 1.927, 6.065], [8.086, 10.448, 8.181], [4.513, 4.734, 12.821], [5.168, 6.598, 14.424], [6.991, 0.805, 17.424], [7.515, 4.673, 15.526], [1.799, 4.065, 23.328], [0.693, 7.249, 15.858], [8.804, 5.51, 21.798], [9.421, 6.368, 16.564], [5.288, 8.376, 19.542], [0.321, 7.388, 19.193], [8.317, 10.108, 15.066], [1.73, 0.673, 19.652], [7.047, 1.674, 21.322], [10.729, 2.099, 19.264], [1.792, 1.622, 23.265], [1.892, 4.056, 16.413], [3.548, 2.918, 22.904], [2.0, 8.374, 19.29], [7.049, 2.924, 22.908], [2.087, 3.084, 18.942], [5.302, 9.316, 23.324], [3.558, 1.675, 19.235], [10.546, 6.917, 21.307], [3.638, 7.112, 19.155], [8.504, 0.431, 19.644], [7.112, 8.735, 17.728], [8.778, 9.835, 18.004], [5.294, 9.685, 17.845], [7.052, 9.644, 21.511], [8.805, 9.322, 23.322], [6.996, 1.903, 19.154], [3.552, 4.388, 21.512], [5.253, 9.783, 15.792], [7.005, 7.3, 19.232], [10.548, 9.644, 21.501], [3.497, 0.362, 17.726], [3.547, 1.667, 21.317], [10.313, 0.857, 17.801], [5.302, 0.259, 21.802], [10.552, 8.171, 22.89], [1.8, 0.256, 21.79], [10.541, 1.671, 21.311], [10.481, 8.77, 17.452], [10.458, 3.946, 18.17], [8.72, 5.774, 19.561], [8.8, 1.629, 23.274], [5.302, 5.507, 21.801], [1.135, 6.367, 17.589], [3.553, 8.17, 22.895], [7.062, 6.922, 21.316], [3.555, 6.916, 21.312], [3.554, 9.64, 21.504], [5.296, 4.068, 23.332], [3.111, 9.262, 13.781], [5.362, 0.548, 19.624], [1.801, 6.874, 23.26], [3.534, 5.359, 18.036], [2.942, 4.509, 14.876], [5.369, 4.582, 17.616], [8.812, 6.878, 23.273], [7.051, 4.395, 21.519], [2.266, 6.378, 14.907], [8.8, 0.263, 21.796], [1.801, 5.502, 21.794], [1.551, -0.243, 17.241], [5.295, 1.625, 23.278], [5.101, 2.927, 18.768], [5.307, 6.875, 23.271], [8.801, 4.073, 23.329], [10.551, 4.389, 21.508], [4.655, 4.022, 15.884], [7.057, 8.172, 22.9], [10.547, 2.918, 22.9], [1.803, 9.316, 23.315], [1.129, 10.078, 13.908], [7.802, 6.318, 16.035], [7.656, 7.534, 14.823], [1.789, 4.706, 18.058], [7.329, 3.683, 17.962], [3.964, 8.046, 15.292], [10.202, 8.425, 14.402], [1.318, 0.669, 15.572], [6.697, 6.237, 17.406], [2.041, 8.692, 16.074], [7.066, 2.505, 14.078], [8.818, 4.304, 18.647], [5.458, 2.897, 12.616], [4.233, 7.963, 17.382], [8.922, 8.297, 19.39], [8.82, 2.907, 19.747], [6.554, 0.715, 15.139], [4.633, 1.273, 13.625], [1.69, 5.698, 19.731], [4.206, -0.244, 12.856], [1.74, 4.495, 9.888], [5.465, 5.792, 19.61]]}, "run_times": ["melt and quench of 2 cells with the learned potential PET-MAD, 64 runs (166 atoms): 2,093 to 8,731 s each on 4 vCPUs (AMD EPYC, Intel Xeon).", "r²SCAN relaxation, 128 runs (166 atoms): 123 to 1,197 s each on 16 vCPUs (AMD EPYC, Intel Xeon).", "HSE06 single point, 4 runs (166 atoms): 577 to 977 s each on 16 vCPUs (AMD EPYC, Intel Xeon)."]}